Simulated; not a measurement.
{"formula": "C20H10O4", "space_group": "P-1", "property": "spin–orbit splittings at the band edges", "method": {"name": "r²SCAN with spin–orbit coupling", "program": "dft", "known_error": "In our tests on 11 semiconductors with no atom heavier than tellurium, r²SCAN's split-off energies were typically 5% under the measured ones (in Carrier and Wei, arXiv:cond-mat/0403409), while its gaps are usually too narrow, and its spin splittings have had only one test against measurement (Sakano et al., arXiv:1205.3005)."}, "notes": ["The bands, and so the gap, were made self-consistent with spin–orbit coupling, with no atom moved.", "The crystal has an inversion, which with time reversal keeps every level twofold, so no band's spins are split.", "Coordinates of k are in the reciprocal axes of the conventional cell."], "caution": "The crystal's structure or ground state is in some doubt; see the notes after the results.", "structure": {"cell": {"a": 7.792, "b": 8.319, "c": 11.519, "alpha": 79.31, "beta": 79.3, "gamma": 69.03}, "sites": [["C", "2i", 0.0287, 0.2346, 0.3153], ["C", "2i", 0.0684, 0.7838, 0.439], ["C", "2i", 0.0949, 0.2496, 0.5102], ["C", "2i", 0.1353, 0.7975, 0.6361], ["C", "2i", 0.1423, 0.2479, 0.3884], ["C", "2i", 0.1635, 0.5192, 0.1295], ["C", "2i", 0.1782, 0.8094, 0.5124], ["C", "2i", 0.1957, 0.5378, -0.0006], ["C", "2i", 0.2076, 0.3074, 0.5689], ["C", "2i", 0.2481, 0.3338, 0.19], ["C", "2i", 0.2549, 0.97, 0.9815], ["C", "2i", 0.2925, 0.9903, 0.8573], ["C", "2i", 0.302, 0.2875, 0.317], ["C", "2i", 0.3338, 0.3788, 0.5061], ["C", "2i", 0.329, 0.418, 0.9368], ["C", "2i", 0.3674, 0.4016, 0.3759], ["C", "2i", 0.3752, 0.8439, 0.055], ["C", "2i", 0.4154, 0.2339, 0.119], ["C", "2i", 0.463, 0.8828, 0.8078], ["C", "2i", 0.4562, 0.2644, 0.9965], ["H", "2i", 0.1131, 0.7824, 0.3443], ["H", "2i", 0.1105, 0.6579, 0.954], ["H", "2i", 0.1245, 0.0537, 0.0222], ["H", "2i", 0.1789, 0.3059, 0.6647], ["H", "2i", 0.2271, 0.8101, 0.6911], ["H", "2i", 0.1915, 0.0848, 0.8041], ["H", "2i", 0.3045, 0.8354, 0.4721], ["H", "2i", 0.3353, 0.8264, 0.1506], ["H", "2i", 0.3512, 0.4422, 0.8403], ["H", "2i", 0.4053, 0.4332, 0.552], ["O", "2i", 0.0667, 0.6373, 0.1865], ["O", "2i", 0.0916, 0.2626, 0.1976], ["O", "2i", 0.4505, 0.4957, 0.3172], ["O", "2i", 0.4738, 0.1265, 0.3101]], "relaxed_in": "r²SCAN+rVV10", "starting_structure": "a measured one from the Crystallography Open Database"}, "values": {"r²SCAN_gap_without_the_coupling_eV": 1.91, "r²SCAN_gap_with_the_coupling_eV": 1.91, "valence_top_at": "zone-boundary point k = (0.5, 0, 0.5)", "conduction_bottom_at": "zone-boundary point k = (0.5, 0.5, 0.5)", "valence_spin_splitting_meV": 0, "valence_spin_splitting_coefficient_α_eV_Å": 0, "conduction_spin_splitting_meV": 0, "conduction_spin_splitting_coefficient_α_eV_Å": 0}, "ground_state": {"method": "r²SCAN+rVV10", "program": "dft", "energy_above_hull_meV_per_atom": 311, "magnetic_order": "none"}, "notes_on_the_results": {"notes": ["Without the coupling, neither edge is a threefold level that lies clear of the other bands, so no split-off energy is given.", "The remaining notes are on the crystal's structure and ground state.", "In our tests on crystals of molecules, so narrow a gap in r²SCAN+rVV10 was typically 25 to 40% narrower than HSE06's, which may itself be too narrow."]}, "run_times": {"this_property": ["r²SCAN single point, 2 runs (68 atoms): 13 s (18 k-points) and 22 s (60 k-points) on 16 vCPUs (Intel Xeon).", "r²SCAN single point with band energies, 2 runs (68 atoms, 18 k-points): 41 s (bands at 67 k-points) and 65 s (bands at 96 k-points) on 16 vCPUs (Intel Xeon).", "r²SCAN+SOC single point with band energies (68 atoms, 18 k-points, with a search for the band edges over many further k-points): 59 s on 16 vCPUs (Intel Xeon).", "Together these used 53 vCPU-minutes."]}}